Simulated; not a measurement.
{"formula": "AgPdF6", "space_group": "P-1", "property": "relaxed structure and formation energy", "method": {"name": "r²SCAN", "program": "dft", "known_error": "On oxides and halides in our tests, it missed measured formation enthalpies by 0.07 eV per atom and volumes by 1% on average. Its competing phases and elements may have used any of our builds. Put on one zero, their energies agreed within 0.13 meV per atom in nine of ten, but about one magnetic run in fifty ended in another state."}, "notes": ["The hull is built from a list of measured and predicted phases of these elements, in the same method. Most of those were relaxed by a learned potential and then loosely by DFT, which in a few left the potential's cell as it was.", "In our tests the cohesive energies of 22 transition metals missed by 0.4 eV per atom on average, and a compound carries its elements' errors in proportion.", "A label such as Ag1 counts that element's sites, in the structure's order.", "The formation energy is relative to fcc Ag, fcc Pd (ferromagnetic in r²SCAN, unlike the real metal; the moments lower that metal by about 10 meV per Pd atom) and F₂ molecules.", "Our list of phases has no other structure of this formula, so none was compared.", "r²SCAN can choose the wrong magnetic order, or give one to a crystal that really has none."], "caution": "Some of these results are doubtful; see the notes after them.", "values": {"formation_energy_eV_per_atom": -1.416, "energy_above_hull_meV_per_atom": 0, "cohesive_energy_eV_per_atom": 2.95, "band_gap_eV": 0.61, "gap_is_direct": false, "least_direct_gap_eV": 0.71, "density_g_per_cm3": 5.13, "volume_Å3_per_atom": 13.29, "magnetic_order": "ferromagnetic", "kind_of_order_is_decided_in_this_method": null, "net_moment_μB_per_formula_unit": 1.0, "dimensions_of_bonding": 3, "is_polar": false, "nearest_neighbours_Å": {"Pd–F": 1.89, "Ag–F": 2.08}, "neighbours": {"Ag1": "6 F (2 at 2.08, 2 at 2.18 and 2 at 2.38 Å) [AgF₆ octahedron, uneven bonds, angles 82 to 98°]", "Ag2": "6 F (2 at 2.11, 2 at 2.12 and 2 at 2.41 Å) [AgF₆ octahedron, uneven bonds, angles 86 to 94°]", "Pd": "6 F at 1.89 to 1.95 Å [PdF₆ octahedron]", "F1, F2, F4 and F6": "1 Pd at 1.92 to 1.95 Å and 1 Ag at 2.08 to 2.18 Å (Pd–F–Ag 127 to 135°)", "F3 and F5": "1 Pd at 1.89 Å and 1 Ag at 2.38 to 2.41 Å (Pd–F–Ag 133 to 137°)"}, "shortest_distances_of_other_pairs_Å": {"Ag–Pd": 3.67}, "lowest_mixture_of_other_formulas": [{"formula": "Ag2PdF8", "space_group": "P2_1/c", "share_of_atoms": 0.688, "formation_energy_eV_per_atom": -1.361, "structure_is_by_analogy": true}, {"formula": "PdF4", "space_group": "I4_1md", "share_of_atoms": 0.312, "formation_energy_eV_per_atom": -1.362, "structure_is_from": "the Materials Project"}], "energy_above_that_mixture_meV_per_atom": -55}, "measured": ["Measured at an unlisted temperature: a = 4.985 Å, b = 5.023 Å, c = 9.976 Å, α = 76.87°, β = 77.18° and γ = 61.07° (Fischer and Müller, Zeitschrift für anorganische und allgemeine Chemie, 2001; COD 1509328). The relaxed volume is 0.7% larger. In the measured cell, the relaxed fractional coordinates put every atom within 0.05 Å of its measured place.", "Measured: volume 13.19 Å³/atom (diffraction)."], "structure": {"cell": {"a": 4.973, "b": 5.037, "c": 10.033, "alpha": 77.1, "beta": 77.61, "gamma": 60.98}, "sites": [["Ag", "1a", 0, 0, 0], ["Ag", "1h", 0.5, 0.5, 0.5], ["Pd", "2i", 0.2019, 0.2856, 0.2497], ["F", "2i", 0.0768, 0.6717, 0.8687], ["F", "2i", 0.138, 0.437, 0.6328], ["F", "2i", 0.1579, 0.951, 0.3626], ["F", "2i", 0.2607, 0.6265, 0.1361], ["F", "2i", 0.4654, 0.9791, 0.8658], ["F", "2i", 0.4898, 0.2318, 0.3672]], "relaxed_in": "r²SCAN", "before_relaxation": {"source": "a calculated one from the Alexandria database", "space_group": "R-3", "cell": {"a": 5.189, "c": 14.687}, "sites": [["Ag", "3a", 0, 0, 0], ["Pd", "3b", 0, 0, 0.5], ["F", "18f", 0.0032, 0.3082, 0.4223]]}}, "notes_on_the_results": {"notes": ["A learned potential took the first steps in at least one of the crystal's relaxations, and DFT finished the one that gave this structure. The crystal may be unstable against a distortion of lower symmetry.", "The starting structure has space group R-3 with 8 atoms in the primitive cell.", "Through its 6 F, each Ag shares corners with 6 Pd. Through its 6 F, Pd shares corners with 6 Ag.", "The relaxed crystal is itself among the listed phases, one from the Materials Project, and the Materials Project or the COD lists a sample in its space group.", "The band gap is indirect, from a point near k = (0.17, 0.14, 0.48) to the zone-boundary point k = (0.5, 0, 0). Both edges of the gap belong to the minority spin. The least direct gap within one spin lies at a point near k = (0.23, 0.15, 0.52). Here k is in the reciprocal axes of the conventional cell.", "Without a U, the gap in r²SCAN of a compound with moments on an open d shell can be several times too narrow.", "The search for the ground state also went on from the structure and moments of another calculation of this crystal, which had ended lower than its usual starts, and whose times aren't counted here. That calculation began from the measured structure, so the agreement with it isn't a prediction.", "An antiferromagnet with a longer period may be lower."]}, "run_times": {"relaxation_and_ground_state": ["The learned potential PET-MAD, first guess at the structure, which DFT may not use (8 atoms): 15 s on 4 vCPUs (AMD EPYC).", "r²SCAN single point, 16 runs: from 8 s (8 atoms, 98 k-points, spin-polarised) to 3.2 min (16 atoms, 192 k-points, spin-polarised) on 4 vCPUs, summing to 12 min.", "r²SCAN single point, 24 runs (spin-polarised): from 8 s (8 atoms, 8×8×8 k-mesh, light settings) to 1.8 min (32 atoms, 256 k-points) on 16 vCPUs (AMD EPYC), summing to 8.2 min.", "r²SCAN relaxation, 4 runs (spin-polarised): from 14 s (8 atoms, 432 k-points, 7 steps) to 2.9 min (32 atoms, 100 k-points, 16 steps) on 16 vCPUs (AMD EPYC), summing to 4.5 min.", "r²SCAN relaxation, 2 runs (16 atoms, 96 k-points, spin-polarised): 72 s (2 steps) and 87 s (4 steps) on 4 vCPUs (Intel Xeon).", "r²SCAN single point with band energies (16 atoms, 192 k-points, bands at 348 k-points, spin-polarised): 45 s on 16 vCPUs (Intel Xeon).", "r²SCAN single point with band energies (16 atoms, 192 k-points, bands at 46 k-points, spin-polarised): 2.0 min on 4 vCPUs (Intel Xeon).", "Together these used 4.7 vCPU-hours."]}}